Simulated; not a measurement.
{"formula": "NO3Br", "space_group": "P2_12_12_1", "property": "band gap", "method": {"name": "HSE06, without phonons or spin–orbit coupling, but for the values that name the coupling", "program": "dft", "known_error": "In our tests on 150 semiconductors to which it gave 1 to 4 eV, HSE06 missed the measured gap by 0.3 eV on average, and was up to about 1 eV too narrow in ionic ones."}, "notes": ["HSE06's band edges were sought on its k-mesh, at points where the ground state's bands lie at or near their edges, and where its own levels pointed to a narrower gap. So a place that symmetry doesn't fix is usually taken from those bands, and is only rough.", "In our tests on 16 gaps under 4 eV, HSE06 with the coupling was 0.2 eV narrower than measured on average, and it can be 1 eV narrower in an ionic crystal.", "Coordinates of k are in the reciprocal axes of the conventional cell."], "structure": {"cell": {"a": 4.078, "b": 6.507, "c": 11.492}, "sites": [["N", "4a", 0.1722, 0.0131, 0.4719], ["Br", "4a", 0.2394, 0.0202, 0.2308], ["O", "4a", 0.0287, 0.0745, 0.5618], ["O", "4a", 0.0319, 0.0945, 0.3768], ["O", "4a", 0.0988, 0.1008, 0.9669]], "relaxed_in": "r²SCAN+rVV10", "starting_structure": "a calculated one from the Materials Project"}, "values": {"band_gap_eV": 3.66, "gap_type": "indirect, but nearly direct", "valence_top_at": "Γ", "conduction_bottom_at": "near k = (0.17, 0, 0)", "least_direct_gap_eV": 3.67, "least_direct_gap_at": "Γ", "band_gap_with_spin_orbit_eV": 3.6}, "ground_state": {"method": "r²SCAN+rVV10", "program": "dft", "energy_above_hull_meV_per_atom": 40, "band_gap_eV": 2.49, "magnetic_order": "none"}, "notes_on_the_results": {"notes": ["At their nearest, the two edges' k-points lie 0.26 Å⁻¹ apart.", "The gap with spin–orbit coupling is HSE06's, less the 0.06 eV that the coupling takes from the gap in r²SCAN on this structure."]}, "run_times": {"this_property": ["HSE06 single point with band energies (20 atoms, 30 k-points, bands at 6 k-points): 46 s on 16 vCPUs (AMD EPYC).", "r²SCAN single point, 2 runs (20 atoms): 15 s (30 k-points) and 32 s (120 k-points) on 4 vCPUs (AMD EPYC).", "r²SCAN single point with band energies (20 atoms, 30 k-points, bands at 73 k-points): 13 s on 16 vCPUs (AMD EPYC).", "r²SCAN single point with band energies (20 atoms, 30 k-points, bands at 11 k-points): 16 s on 4 vCPUs (AMD EPYC).", "r²SCAN+SOC single point with band energies (20 atoms, 30 k-points, with a search for the band edges over many further k-points): 61 s on 16 vCPUs (AMD EPYC).", "Together these used 36 vCPU-minutes.", "Of these, the runs added for a study of the band edges with spin–orbit coupling (methods run: r²SCAN, r²SCAN+SOC) used 24 vCPU-minutes.", "A calculation may also rest on runs that weren't added for it."]}}